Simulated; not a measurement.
{"formula": "Zn2Si2AsP3", "space_group": "C2", "property": "lattice thermal conductivity", "of": {"temperature_K": 600}, "method": {"name": "the phonons' Boltzmann equation with three-phonon, four-phonon and isotope scattering, and wave-like tunnelling between branches, on forces from r²SCAN", "program": "The DFT code, phono3py 4.13 and FourPhonon 1.3, with our own scripts for the force constants", "known_error": "In our test of r²SCAN near 300 K on 44 crystals that are bonded in three dimensions, it lay typically 13% above single crystals' measured values and 50% above polycrystals', and one in ten was off by a factor of 2."}, "notes": ["As and P are ordered here on sites with like surroundings, over which a real sample may mix them at random. The conductivity is the ordered model's. Scattering by disorder is left out, so the disordered alloy's may be several times lower, above all where it mixes unlike masses.", "The conductivity is a mean over directions, for the perfect lattice as it is at 0 K, whether or not that survives to this temperature.", "The force constants were fitted to the forces in 178 randomly displaced supercells, with Born charges found by perturbation theory with r²SCAN.", "The strongest bonds set the cubic forces' share, which says little of a loosely held atom.", "The carriers' medians are weighted by the heat that each mode carries, and that of the free path needn't be the product of the other two. These medians follow whichever modes still carry the heat, so more scattering can raise them.", "Branches are counted from the lowest at each wavevector.", "The phonons' mesh has 1,210 wavevectors, and a listed mode's share of the heat is that of all its equivalent wavevectors together. The modes nearest Γ also stand for the longer waves that the mesh misses, so their shares, and those of the lowest frequencies, depend on the mesh.", "Tunnelling between branches is in the conductivity, and is left out of the shares of the heat and of the medians.", "The grains' walls are taken to scatter every phonon. The values by axis within one grain have the bulk crystal's tunnelling.", "An element's sites are numbered in the order in which the structure lists them.", "Wavevectors q are in the reciprocal axes of the conventional cell.", "The remaining notes are on the crystal's structure and ground state.", "The gap in r²SCAN is typically 20 to 30% too narrow, by our tests."], "values": {"conductivity_W_per_m_K": 10, "conductivity_by_axis_W_per_m_K": {"a": 10, "b": 9.3, "c": 11}, "isotopically_pure_conductivity_W_per_m_K": 10, "conductivity_in_100_nm_grains_W_per_m_K": 4.3, "conductivity_by_axis_within_one_100_nm_grain_W_per_m_K": {"a": 4.4, "b": 4.1, "c": 4.3}, "frequency_below_which_heat_is_carried_in_100_nm_grains_cm-1": {"50%": 70, "90%": 177}, "percent_of_heat_by_the_lowest_three_branches_in_100_nm_grains": 76, "lattice_thermal_diffusivity_mm2_per_s": 5.1, "isochoric_heat_capacity_MJ_per_m3_K": 2.03, "heat_carriers": {"median_free_path_nm": 190, "median_speed_km_per_s": 3.5, "median_lifetime_ps": 48, "percent_of_heat_capacity_that_carries_half_the_heat": 0.38}, "frequency_below_which_heat_is_carried_cm-1": {"50%": 48, "90%": 100}, "percent_of_heat_by_frequency_cm-1": {"0 to 40": 34, "40 to 60": 30, "60 to 80": 20, "80 to 100": 6, "100 to 120": 2, "120 to 140": 1, "140 to 160": 1, "160 to 180": 1, "over 180": 4}, "percent_of_heat_by_branch": {"1": 40, "2": 28, "3": 22, "4": 1, "5": 2, "6": 1, "7 to 24": 7}, "modes_that_carry_the_most_heat": [{"branch": 1, "at": "q = (1/5, 0, −1/11)", "equivalent_wavevectors": 2, "frequency_cm-1": 22, "speed_km_per_s": 3.8, "lifetime_ps": 280, "percent_of_heat": 3.2}, {"branch": 1, "at": "q = (0, 0, 1/11)", "equivalent_wavevectors": 2, "frequency_cm-1": 22, "speed_km_per_s": 4.1, "lifetime_ps": 210, "percent_of_heat": 2.8}, {"branch": 1, "at": "q = (0, 1/11, 1/11)", "equivalent_wavevectors": 4, "frequency_cm-1": 28, "speed_km_per_s": 3.2, "lifetime_ps": 200, "percent_of_heat": 2.8}, {"branch": 3, "at": "q = (1/5, 0, 0)", "equivalent_wavevectors": 2, "frequency_cm-1": 37, "speed_km_per_s": 5.8, "lifetime_ps": 100, "percent_of_heat": 2.7}, {"branch": 3, "at": "q = (0, 1/11, 0)", "equivalent_wavevectors": 2, "frequency_cm-1": 34, "speed_km_per_s": 6.0, "lifetime_ps": 98, "percent_of_heat": 2.7}, {"branch": 3, "at": "q = (0, 0, 1/11)", "equivalent_wavevectors": 2, "frequency_cm-1": 41, "speed_km_per_s": 6.5, "lifetime_ps": 77, "percent_of_heat": 2.6}, {"branch": 3, "at": "q = (1/5, 1/11, 0)", "equivalent_wavevectors": 4, "frequency_cm-1": 55, "speed_km_per_s": 6.0, "lifetime_ps": 48, "percent_of_heat": 2.4}, {"branch": 1, "at": "q = (1/5, 0, 0)", "equivalent_wavevectors": 2, "frequency_cm-1": 25, "speed_km_per_s": 3.9, "lifetime_ps": 180, "percent_of_heat": 2.2}], "heat_capacity_weighted_anharmonic_linewidth_percent_of_frequency": 1.6, "cubic_forces_at_classical_thermal_displacements_percent_of_harmonic": 22, "four_phonon_percent_of_heat_carrying_phonons_scattering": 11, "tunnelling_percent_of_conductivity": 1}, "structure": {"cell": {"a": 11.868, "b": 5.424, "c": 5.442, "beta": 116.99}, "sites": [["Zn", "4c", 0.1287, 0, 0.8703], ["Si", "4c", 0.1268, 0.5136, 0.3822], ["As", "2a", 0, 0.2696, 0], ["P", "2b", 0, 0.7427, 0.5], ["P", "4c", 0.2499, 0.7595, 0.268]], "relaxed_in": "r²SCAN", "starting_structure": "a calculated one from the Materials Project"}, "ground_state": {"method": "r²SCAN", "program": "dft", "energy_above_hull_meV_per_atom": 4, "magnetic_order": "none"}, "notes_on_the_results": {"notes": ["The conductivity would be 13% higher without four-phonon scattering, and 1% lower in the relaxation-time approximation.", "Our own correction for the longest sound waves, which phono3py's mesh samples poorly, gives 17% of the conductivity.", "Tunnelling isn't calculated again for the mean values without four-phonon scattering, with one isotope of each element and in grains, but is held at 0.15 W/(m K).", "By the fitted force constants, the lowest optical mode at Γ is 100 cm⁻¹, with 65% of its kinetic energy on Zn, 16% on P (12% on P2) and 13% on As; and the lowest mode of the waves that double the cell, at q = (1/2, 1/2, 1/2), is 78 cm⁻¹, with 56% of its kinetic energy on Zn and 33% on As.", "A separate calculation of its harmonic spectrum, by frozen waves, found no imaginary mode at its own wavevectors."]}, "run_times": {"this_property": ["Drawing of randomly displaced supercells: 2 s on 4 vCPUs (AMD EPYC).", "r²SCAN single point, 78 runs: from 7 s (40 atoms, 9 k-points) to 21 s (40 atoms, 24 k-points) on 16 vCPUs, summing to 14 min.", "r²SCAN single point, 104 runs: from 11 s (24 atoms, 12 k-points) to 39 s (32 atoms, 12 k-points) on 4 vCPUs, summing to 36 min.", "r²SCAN DFPT permittivity and Born charges with their ground state (8 atoms, 128 k-points, further k-points of its own for the field's response): 28 s on 16 vCPUs (AMD EPYC).", "phono3py and FourPhonon, phonon Boltzmann transport with three-phonon scattering and randomly sampled four-phonon processes, after a fit of force constants to given forces (8 atoms, 1,210 three-phonon q-points): 5.2 min on 16 vCPUs (Intel Xeon).", "Together these used 7.7 vCPU-hours."]}}